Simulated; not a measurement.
{"formula": "Hf7ZrO16", "space_group": "P-1", "property": "point defect", "of": {"defect": "Nb on Zr's site"}, "method": {"name": "r²SCAN supercell at one k-point, searched from several starting structures in PBEsol, relaxed in VASP, given its energies by single points in our DFT code, corrected for its size, and set against HSE06's band edges", "program": "VASP 6.6.1 for the supercells' structures, with our DFT code for their energies, our DFT code for the band edges and the permittivity, and pydefect 0.10.1 for the correction", "known_error": "Twenty donors' levels were 0.15 eV from measured ones on average, but the seven deeper than 0.1 eV were 0.4 off and the worst 1.4; formation energies were 0.5 eV off for Schottky and Frenkel pairs, nearly all in halides, and a like calculation of neutral oxygen vacancies was 0.8 eV off. All those tests but the oxygen vacancies' had VASP's energies for the supercells, and not our DFT code's. The cells weren't relaxed again in our DFT code, which would usually change the energies only slightly. A capture's relaxation and emission peak are more sensitive to that."}, "notes": ["Charges from +1 to −1 were calculated, in a supercell of 96 atoms whose images lie 10.2 Å apart. There, at one mean-value k-point, away from Γ, VASP relaxed eleven defect structures with PBEsol, and then, with r²SCAN, the best at each charge that the defect held. A relaxation stops, often at its first step in the second functional, once it is predicted to gain under 4 meV more in the first or 8 meV in the second, and that gain is counted. One that runs out of steps may have up to 50 meV left. The size correction (after Kumagai and Oba) uses a static permittivity of 15 to 20 by axis.", "Where Nb has a partly filled d or f shell, its levels are less sure, since r²SCAN misplaces such a shell.", "Each charge's spin was chosen at a k-point that splits degenerate levels, and in PBEsol unless another came close there, so a higher one may be the true one. Only the nearest neighbours are listed, so longer bonds may be left out. HSE06 often makes so wide a gap too narrow, by a few tenths of an eV or, in the widest, by over 2 eV, so levels may lie further from one edge or both than is given, and one just inside the true gap may be missed. The edges' error also passes into the formation energies of charged states, and of those with a shallow or localised carrier.", "The remaining notes are on the crystal's structure and ground state.", "The gap in r²SCAN is typically 20 to 30% too narrow, by our tests."], "values": {"host_band_gap_eV": 5.58, "stable_charges": [1, 0, -1], "transition_levels": [{"charges": "+1/0", "above_valence_band_eV": 3.82, "below_conduction_band_eV": 1.76}, {"charges": "0/-1", "above_valence_band_eV": 4.46, "below_conduction_band_eV": 1.12}], "formation_energy_with_fermi_level_at_valence_band_top_eV": {"+1": -3.38, "0": 0.44, "-1": 4.9}, "formation_energy_with_fermi_level_in_mid_gap_eV": -0.59, "growth_for_these_energies": {"favours_the_defect": "most", "chemical_potentials_from_elements_at_0_K_eV": {"Nb": -1.34, "Zr": -4.18}, "in_equilibrium_with": ["solid ZrO₂ from the Materials Project", "solid NbO₂ from the Materials Project"]}, "unpaired_electrons": {"+1": 0, "0": 1, "-1": 2}, "capture_of_a_carrier": {"charge_before": 0, "captures": "hole", "zero_phonon_line_eV": 3.82, "relaxation_energy_eV": null, "mean_phonon_energy_meV": null, "huang_rhys_factor": null, "classical_barrier_to_nonradiative_capture_eV": null, "emission_peak_if_radiative_eV": null, "emission_width_at_300_K_eV": null}}, "structure": {"cell": {"a": 8.501, "b": 8.502, "c": 9.49, "alpha": 110.88, "beta": 108.04, "gamma": 104.81}, "sites": [["Hf", "2i", 0.1248, 0.1172, 0.284], ["Hf", "2i", 0.1249, 0.6171, 0.784], ["Hf", "2i", 0.1667, 0.4087, 0.0337], ["Hf", "2i", 0.166, 0.9085, 0.5341], ["Hf", "2i", 0.3331, 0.091, 0.9659], ["Hf", "2i", 0.3327, 0.59, 0.4655], ["Hf", "2i", 0.375, 0.3833, 0.7161], ["Zr", "2i", 0.3758, 0.8832, 0.2169], ["O", "2i", 0.0886, 0.1317, 0.887], ["O", "2i", 0.0887, 0.6315, 0.387], ["O", "2i", 0.1094, 0.6458, 0.0139], ["O", "2i", 0.1103, 0.1475, 0.5154], ["O", "2i", 0.1317, 0.345, 0.2349], ["O", "2i", 0.1318, 0.8452, 0.7348], ["O", "2i", 0.2442, 0.9525, 0.3635], ["O", "2i", 0.2447, 0.4518, 0.8629], ["O", "2i", 0.2551, 0.0494, 0.1371], ["O", "2i", 0.2552, 0.5479, 0.637], ["O", "2i", 0.3667, 0.1546, 0.7648], ["O", "2i", 0.3678, 0.6529, 0.2649], ["O", "2i", 0.3896, 0.3528, 0.4847], ["O", "2i", 0.3895, 0.8528, 0.9837], ["O", "2i", 0.4098, 0.8668, 0.612], ["O", "2i", 0.4113, 0.368, 0.1122]], "relaxed_in": "r²SCAN", "starting_structure": "an ordered model of a disordered alloy, made by putting other elements into a structure from the Materials Project or the Crystallography Open Database and relaxing it with the learned potential PET-OMat"}, "ground_state": {"method": "r²SCAN", "program": "our DFT code", "energy_above_hull_meV_per_atom": 0, "magnetic_order": "none"}, "notes_on_the_results": {"notes": ["Aligned by the mean electrostatic potential, HSE06's valence-band top lies 0.69 eV below r²SCAN's, and its conduction-band bottom 0.43 eV above r²SCAN's, whose gap is 4.46 eV with the supercell's settings. These values leave out spin–orbit coupling, which hardly changes the ground state's gap. Unless it is said below, a deep level stays put while those edges move, so its depth changes by that edge's shift.", "The formation energies and levels are from single points in our DFT code with r²SCAN, at the same k-point, on the structures that VASP relaxed: the perfect cell's and the defect's at charges of +1, 0 and −1. The elements' energies are our DFT code's too, as the chemical potentials are. The structures, the spins, the orbitals that decide which states count and the relaxation that follows a capture are VASP's. So are r²SCAN's own gap and band edges above, and the energy by which the perfect crystal traps a carrier, which therefore compares only roughly with the energies here.", "At a charge of +1, it has 7 O at 1.95 to 2.26 Å, where Zr had 7 O at 2.05 to 2.26 Å. At a charge of 0, with one unpaired electron and 90% of the atoms' spin on one Nb, it has 7 O at 2.02 to 2.27 Å, where Zr had 7 O at 2.05 to 2.26 Å. At a charge of −1, with two unpaired electrons and 88% of the atoms' spin on one Nb, it has 7 O at 2.13 to 2.29 Å, where Zr had 7 O at 2.05 to 2.26 Å.", "At a charge of 0 the defect can capture a hole from the valence-band top, which frees 3.82 eV. The energy that the atoms then give to phonons is too sensitive to the small forces that were left on the initial structure, so it isn't given, and nor is what follows from it. Any error in HSE06's gap passes into these energies. Transitions within Nb's own d or f shells weren't calculated. The hole is taken from its band's edge, though by this method it first traps itself in this crystal, by 0.40 eV, which would lower the zero-phonon line by as much.", "O₂ is taken as no richer than at 1000 K and 1 bar, and all else is at 0 K. With the Fermi level less than 3.38 eV above the valence-band top, or less than 0.68 eV below the conduction-band bottom, its energy is below zero, so it would form until it had pushed the Fermi level back."]}, "run_times": {"this_property": ["Our DFT code, r²SCAN single point, 5 runs: from 41 s (96 atoms, 1 k-point) to 2.3 min (96 atoms, 1 k-point, spin-polarised, charged cell) on 4 vCPUs (Intel Xeon), summing to 6.9 min.", "Our DFT code, HSE06 single point with band energies (48 atoms, 12 k-points, bands at 3 k-points): 4.9 min on 32 vCPUs (AMD EPYC).", "Our DFT code, r²SCAN single point with band energies (48 atoms, 36 k-points, bands at 4 k-points): 65 s on 4 vCPUs (Intel Xeon 6975P-C).", "Our DFT code, r²SCAN DFPT Γ-point phonons, permittivity and Born charges with their ground state (48 atoms, 3×3×3 k-mesh, further k-points of its own for the field's response): 13 s on one H100 GPU.", "pydefect, finite-size charge corrections, 13 runs: 2 to 5 s each on 4 vCPUs (Intel Xeon), summing to 36 s.", "Its runs, timed or not, include those on the perfect crystal, and any on an element, but not those behind its hull of competing phases."]}}